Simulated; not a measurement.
{"formula": "Ba2GdCu5S6", "space_group": "C2/m", "property": "refractive index and optical absorption", "method": {"name": "r²SCAN by independent particles, moved to HSE06's gap, without excitons, local fields, phonons or spin–orbit coupling", "program": "dft", "known_error": "We have no test on magnets, and in our tests on 54 other crystals with direct gaps over 1.2 eV, it missed the refractive index measured below the gap by 3% on average."}, "notes": ["In a magnet one shift for all transitions is crude, and those within an ion's own shell, which colour many such crystals, are missing. r²SCAN misplaces the f levels of Gd, so the transitions from or to them are unreliable.", "The onsets share the error of HSE06's gap. In our tests on 80 compounds of Cu or Ag, HSE06 missed the measured gap by 0.35 eV on average, and was usually too narrow.", "The remaining notes are on the crystal's structure and ground state.", "The gap in r²SCAN is typically 20 to 30% too narrow, by our tests.", "r²SCAN can choose the wrong magnetic order, or give one to a crystal that really has none."], "caution": "Some of these results are doubtful; see the notes after them.", "values": {"refractive_index_at_long_wavelengths": 2.61, "electronic_permittivity": 6.81, "refractive_index_at_589_nm": 2.86, "refractive_index_at_589_nm_by_polarisation": {"at 15° from a": 2.79, "along b": 2.9, "at 17° from c": 2.9}, "birefringence_at_long_wavelengths": 0.101, "birefringence_at_589_nm": 0.11, "abbe_number": null, "onset_of_direct_absorption_at_1_per_μm_eV": 2.39, "onset_above_band_gap_eV": 0.57, "onset_of_direct_absorption_at_10_per_μm_eV": 2.97, "direct_absorption_at_589_nm_per_μm": 0.14, "efficiency_of_an_ideal_solar_cell_0.5_μm_thick_by_direct_absorption_percent": 12.1}, "structure": {"cell": {"a": 13.79, "b": 4.035, "c": 10.208, "beta": 91.79}, "sites": [["Ba", "4i", 0.2604, 0, 0.7701], ["Gd", "2a", 0, 0, 0], ["Cu", "2d", 0, 0.5, 0.5], ["Cu", "4i", 0.1135, 0, 0.4725], ["Cu", "4i", 0.4691, 0, 0.2489], ["S", "4i", 0.0626, 0, 0.2576], ["S", "4i", 0.3498, 0, 0.4272], ["S", "4i", 0.3694, 0, 0.0601]], "relaxed_in": "r²SCAN", "starting_structure": "a guess, made by putting other elements into another crystal's structure, and relaxing or resizing it with learned potentials"}, "ground_state": {"method": "r²SCAN", "program": "dft", "energy_above_hull_meV_per_atom": 3, "magnetic_order": "antiferromagnetic"}, "notes_on_the_results": {"notes": ["Every transition is moved up by 0.75 eV, which makes the least direct gap 2.05 eV, as in HSE06. The band gap in HSE06 is 1.82 eV, and without phonons nothing is absorbed between the two.", "The transition across r²SCAN's least direct gap is weak: its Kane energy 2|p|²/m is 0.01 eV, as a mean over polarisations. The first transition at that point whose mean Kane energy is 1 eV or more lies 2.09 eV higher.", "Direct absorption that is under 1 per μm, but can still matter in a thick piece, begins at the least direct gap of 2.05 eV.", "Some polarisation reaches 1 per μm at 2.25 eV, and at 2.55 eV all of them do, a spread of 0.30 eV. The first polarisation lies at 45° from c and the last along b, 90° apart. In between, the strongest absorption falls back to 1.2 per μm, at 2.35 eV.", "Up to 9 eV, the mean ε₂, smoothed by 0.1 eV, has peaks of 7.8 at 4.3 eV and 7.5 at 8.1 eV.", "Light of 589 nm lies above the direct gap, so the index there is the real part of a complex one, which we haven't tested and which can change fast with the wavelength. The mean index rises by 0.2767 from 656 to 486 nm, for an Abbe number of 6.7, which doesn't count, since the crystal absorbs at or near those wavelengths.", "Sunlight (AM1.5G) offers 19.2 mA/cm² above the band gap of 1.82 eV, of which a film 500 nm thick on a mirror, with no reflection at its front, absorbs 8.8 by direct transitions. With only the radiative loss of a perfect absorber with that gap, a film's efficiency would be 12.1%."]}, "run_times": {"this_property": ["HSE06 single point with band energies (28 atoms, 18 k-points, bands at 7 k-points, spin-polarised): 83 s on 32 vCPUs (AMD EPYC).", "r²SCAN single point with independent-particle optics (28 atoms, 90 k-points, 322 bands, k·p interpolation between the k-points, spin-polarised): 4.5 min on 16 vCPUs (AMD EPYC).", "r²SCAN single point with independent-particle optics (28 atoms, 90 k-points, 1 k-point for the optics, 83 empty bands, spin-polarised): 3.1 min on 16 vCPUs (Intel Xeon).", "Together these used 2.8 vCPU-hours."]}}